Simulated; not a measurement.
{"formula": "La3CuSiS7", "space_group": "P6_3", "property": "point defect", "of": {"defect": "V on Cu's site"}, "method": {"name": "DD-RSH-CAM supercell at one k-point, with the atoms held where r²SCAN left them after a search in PBEsol, and corrected for its size", "program": "Our DFT code for the hybrid's energies, with VASP 6.6.1 for the search and the defect's orbitals, our DFT code for the band gap and the permittivities, and pydefect 0.10.1 for the correction", "known_error": "Only four levels of V to Ni in semiconductors were checked, which were 0.5 eV from measured ones on average and up to 1.2. Those checks against measurement, and any on this hybrid's levels in the notes, took its energies from VASP, and weren't repeated with our DFT code's, which are used here."}, "notes": ["Charges from +4 to −2 were calculated, in a supercell of 48 atoms whose images lie 10.4 Å apart. There, at one mean-value k-point, away from Γ, VASP relaxed 38 defect structures with PBEsol, and then, with r²SCAN, the best at each charge that the defect held. A relaxation stops, often at its first step in the second functional, once it is predicted to gain under 4 meV more in the first or 8 meV in the second, and that gain is counted. One that runs out of steps may have up to 50 meV left. The size correction (after Kumagai and Oba) uses a static permittivity of 14.1 to 15.8 by axis.", "Where V has a partly filled d or f shell, its levels are less sure, since its structures and spins come from semilocal functionals, and a hybrid too can misplace such a shell. Much of the conduction-band bottom lies on La, whose 4f levels r²SCAN misplaces, so the defect's levels are less sure than usual.", "Only the nearest neighbours are listed, so longer bonds may be left out.", "The remaining notes are on the crystal's structure and ground state.", "r²SCAN puts Cu's and Ag's filled d levels too high, so such a compound's gap is typically 0.6 to 1.1 eV too narrow, and can close."], "caution": "Some of these results are doubtful; see the notes after them.", "values": {"host_band_gap_eV": 3.05, "stable_charges": [2, 1, 0], "further_charges_may_be_stable": true, "transition_levels": [{"charges": "+2/+1", "above_valence_band_eV": 1.05, "below_conduction_band_eV": 2.01}, {"charges": "+1/0", "above_valence_band_eV": null, "below_conduction_band_eV": null}]}, "structure": {"cell": {"a": 10.358, "c": 5.851}, "sites": [["La", "6c", 0.1233, 0.3568, 0], ["Cu", "2a", 0, 0, 0.0223], ["Si", "2b", "1/3", "2/3", 0.4138], ["S", "2b", "1/3", "2/3", 0.7732], ["S", "6c", 0.0843, 0.2466, 0.5135], ["S", "6c", 0.1161, 0.5899, 0.2752]], "relaxed_in": "r²SCAN", "starting_structure": "a calculated one from the Materials Project"}, "ground_state": {"method": "r²SCAN", "program": "our DFT code", "energy_above_hull_meV_per_atom": 0, "magnetic_order": "none"}, "notes_on_the_results": {"notes": ["VASP then ran DD-RSH-CAM on five of the defect's structures and on the perfect cell, with the atoms held. Those are the states that were stable in r²SCAN or might become so, with any other spin that lay lowest in PBEsol but that neither of the two could hold, and the hybrid hasn't tested any other charge. The valence-band top is the perfect cell's highest level, moved by r²SCAN's step from its k-point to the true top, and the gap of 3.1 eV is DD-RSH-CAM's by our DFT code. DD-RSH-CAM's share of exact exchange falls from 100% at short range to 15% at long range, which is the inverse of the crystal's electronic permittivity, and is half way between at 0.4 Å. In our tests DD-RSH-CAM gives Cu₂O its measured gap, but makes those of CuCl, CuBr and CuI 0.5 to 0.8 eV too wide. Our DFT code then ran each of VASP's DD-RSH-CAM supercells again, with its own PAW files, starting from VASP's spins, and sought no other spin. The hybrid's energies and forces, the potentials for its size corrections and the perfect cell's levels are all our DFT code's. VASP's runs give only the shapes and heights of the defect's orbitals, which decide whether a state counts, and the atoms' shares of the spin.", "As the Fermi level rises through the gap, the defect's charge goes from +2 to +1, then 0. (+2/+1) lies 1.05 eV above the valence-band top and 2.01 eV below the conduction-band bottom. (+1/0) isn't settled: at a charge of 0, a further electron may well be held like the one before it, but this method can't show by how much. It isn't known whether the defect can turn negative.", "Counting from the valence-band top, the study from r²SCAN's energies, in HSE06's gap of 2.7 eV, has (+3/+2) at 0.17 eV; (+2/+1) at 1.07 eV; (+1/0) not settled. That puts (+3/+2) 2.50 eV and (+2/+1) 1.60 eV below HSE06's conduction-band bottom.", "At a charge of +2, with two unpaired electrons and 96% of the atoms' spin on one V, it has 6 S at 2.42 to 2.71 Å and 1 Cu at 2.50 Å, where Cu had 3 S at 2.25 Å, and lies 1.2 Å off the site, and one Cu atom has moved 0.8 Å away from the defect's site. At a charge of +1, with three unpaired electrons and 96% of the atoms' spin on one V, it has 6 S at 2.50 to 2.74 Å and 1 Cu at 2.53 Å, where Cu had 3 S at 2.25 Å, and lies 1.2 Å off the site, and one Cu atom has moved 0.8 Å away from the defect's site.", "In DD-RSH-CAM some of the charge is in a band at a charge of 0, so that state is left out.", "At a charge of +3, DD-RSH-CAM leaves a force of 0.8 eV/Å, net of any in the perfect cell, on an atom of a localised state that misses being stable by 0.46 eV, so that state might gain up to some tenths of an eV by relaxing.", "These further numbers aren't settled. A state at a charge of 0 isn't counted, since some of the charge is in a band. If it is counted, then by DD-RSH-CAM's own states, at +4, +3, +2, +1 and 0, (+1/0) lies 0.07 eV inside the conduction band. The energy of so spread an electron depends on the cell. At its one k-point, the perfect crystal's lowest empty level lies 0.36 eV above the conduction-band bottom, and the electron gains up to 0.27 eV by exchange with itself."]}, "run_times": {"this_property": ["Our DFT code, r²SCAN DFPT permittivity and Born charges with their ground state (24 atoms, 45 k-points, further k-points of its own for the field's response): 49 s on 16 vCPUs (AMD EPYC).", "Our DFT code, RPA@r²SCAN dielectric matrix at one q-point with its ground state (24 atoms, 2 k-points, 2,268 empty bands, 100 eV screening cutoff): 2.0 min on 16 vCPUs (AMD EPYC).", "Our DFT code, DD-RSH-CAM single point (24 atoms, 36 k-points): 2.0 min on 32 vCPUs (AMD EPYC).", "Our DFT code, DD-RSH-CAM's screened stand-in single point with band energies (24 atoms, 36 k-points, bands at 2 k-points): 3.9 min on 32 vCPUs (AMD EPYC).", "Our DFT code, r²SCAN single point (24 atoms, 36 k-points): 25 s on 4 vCPUs (AMD EPYC).", "Our DFT code, HSE06 single point with band energies (24 atoms, 36 k-points, bands at 2 k-points): 3.6 min on 32 vCPUs (AMD EPYC).", "Our DFT code, r²SCAN single point with band energies (24 atoms, 45 k-points, bands at 4 k-points): 33 s on 4 vCPUs (AMD EPYC).", "Our DFT code, r²SCAN DFPT Γ-point phonons, permittivity and Born charges with their ground state (24 atoms, 45 k-points, further k-points of its own for the field's response): 2.7 min on 16 vCPUs (AMD EPYC).", "pydefect, finite-size charge corrections, 46 runs: 1 to 4 s each on 4 vCPUs, summing to 2.1 min.", "Our DFT code, DD-RSH-CAM single point of a supercell, 6 runs (48 atoms, 1 k-point): from 3.5 min to 26 min (spin-polarised) on 4 vCPUs (Intel Xeon), summing to 63 min.", "Its runs, timed or not, include those on the perfect crystal, and the semilocal search for the defect's structures."]}}